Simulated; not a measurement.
{"formula": "PdCr2O6", "space_group": "Pnnm", "property": "band gap and magnetic moments under pressure", "method": {"name": "r²SCAN+U (U = 1 eV on Cr), from cells of slightly less and more volume with the shape and atoms relaxed, at 0 K", "program": "dft", "known_error": "In our tests of r²SCAN on nine mostly stiff crystals without moments, the gap's dE/d ln V was on average 1.0 eV from the measured one and its dE/dP 7 meV per GPa, though a soft crystal's error per GPa can be many times that, and those tests say nothing of a magnet's slopes."}, "notes": ["The remaining notes are on the crystal's structure and ground state.", "r²SCAN+U can choose the wrong magnetic order, or give one to a crystal that really has none."], "caution": "Some of these results are doubtful; see the notes after them.", "values": {"gap_slope_with_pressure_meV_per_GPa": -3.5, "gap_slope_with_log_volume_eV": 0.55, "least_direct_gap_slope_with_log_volume_eV": 0.14, "log_moment_slope_with_log_volume": 0.61, "hydrostatic_bulk_modulus_GPa": 158}, "structure": {"cell": {"a": 4.496, "b": 5.086, "c": 8.097}, "sites": [["Pd", "2a", 0, 0, 0], ["Cr", "4f", 0, 0.5, 0.1884], ["O", "4g", 0.1988, 0.3447, 0], ["O", "8h", 0.2382, 0.8257, 0.1751]], "relaxed_in": "r²SCAN+U (U = 1 eV on Cr)", "starting_structure": "a calculated one from the Alexandria database"}, "ground_state": {"method": "r²SCAN+U", "program": "dft", "energy_above_hull_meV_per_atom": 54, "band_gap_eV": 0.75, "magnetic_order": "antiferromagnetic"}, "notes_on_the_results": {"notes": ["With 2% less and more volume (steps of 0.02 in ln V), and the shape and atoms relaxed, in the same magnetic order, the pressure changes by +3.26 and −3.05 GPa, which is a bulk modulus of 158 GPa. Each 1% of volume changes a by 0.69%, b by 0.22% and c by 0.09%.", "The r²SCAN+U gap changes by −12 meV when squeezed and by +10 meV when stretched, so dE/d ln V is 0.55 eV and dE/dP is −3.5 meV per GPa.", "The least direct gap changes by −4 meV when squeezed and by +1 meV when stretched, so its dE/d ln V is 0.14 eV and its dE/dP is −0.9 meV per GPa. The two sides differ, so that slope is rough.", "The integral of the spin density's size, which is 0.56 μB per atom, changes by −1.19% when squeezed and by +1.26% when stretched, so d ln m/d ln V is 0.61.", "A slope of under 1 eV in the volume is within the method's error, so even its sign is unsure.", "The remaining notes are on the crystal's structure and ground state.", "In our tests on oxides of tetravalent or pentavalent Cr, so narrow a gap in r²SCAN with a U was typically a quarter of HSE06's. So it may be several times too narrow, though the only one that we could set against measurement was too wide."]}, "run_times": {"this_property": ["r²SCAN+U relaxation in a fixed cell, 6 runs (18 atoms, 216 k-points, spin-polarised): from 24 s (1 step) to 54 s (4 steps) on 16 vCPUs (AMD EPYC), summing to 3.9 min.", "r²SCAN+U single point with band energies, 3 runs (18 atoms, 216 k-points, bands at 61 k-points, spin-polarised): 27 to 30 s each on 16 vCPUs (AMD EPYC), summing to 86 s.", "Together these used 85 vCPU-minutes."]}}